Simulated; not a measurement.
{"series": "Wet etching of Si(OH)₃–NHSiH₃, with 1 further water molecule", "what_changes": "the etchant", "about": "These values are gathered from the members' own records, and the series may have further members that aren't given here. A pair of members is compared in the methods that have both. The methods disagree on it if two put it in opposite orders, each by more than any stated margin, and it's otherwise too close to tell if one is within that margin. Signs are counted likewise. A percentage is null where the mean size is within the margin. Agreement between methods doesn't show that they're right.", "quantities": [{"quantity": "the free-energy barrier at 25 °C, in kJ/mol, as the largest rise from the separate reactants, their complex or an intermediate", "methods_and_checks": ["Each cluster is a free molecule, whose name gives the bond that breaks after a dash, or as atoms 1 and 2 of its SMILES, and one step's rate isn't a film's etch rate. The functionals' values are def2-TZVPD single points by PySCF 2.15.1, in SMD water unless another continuum is named, on B3LYP-D4's structures, which a learned potential proposed, and with B3LYP-D4's vibrations. Any CCSD(T) is Psi4 1.11's DLPNO, with MP2's correction to the basis limit and ωB97M-V's solvation. The separate reactants are the cluster alone, and the etchant with its waters, each at 1 mol/L but for water, which is pure. Every method's barrier is along the path whose top is the lowest found by ωB97M-V, though it may start from a minimum beside that path, and every method's highest free energy is on that same path, which needn't be the lowest by the other methods. These calculations missed their check against measurements. ωB97M-V's barriers are 13 kJ/mol (17%) off on average for molecules in water, and order 49 of 53 clearly different pairs rightly, but its differences are about as far off as the measured ones are large. Against films' etch rates it's 27 kJ/mol (30%) off for Si, Ge and their compounds, and 44 (54%) too low for metals' oxides. It orders only 24 of 35 clear pairs of films rightly, and wrongly makes nitride faster than silica in dilute HF, and Ge slower than Si in H₂O₂.", {"for": ["OH⁻", "H₃O⁺ (hydrolysis)", "F⁻"], "about": "The continuum alone hydrates a small ion too weakly, so with few waters the separate reactants lie too high, by tens of kJ/mol where there are none, and the levels above them are too low. The barrier can still be much higher, with so little water to carry a proton or hydrate the group that leaves."}, {"for": ["OH⁻", "H₃O⁺ (hydrolysis)"], "about": "Water's own path also runs in such a bath, so a barrier above water's doesn't mean that this etchant slows the step."}], "members": [{"member": "water", "note": "Associative.", "ωB97M-V": 98.7, "PBE0-D3(BJ)": 91.6, "r²SCAN-D4": 80.8, "LC-ωPBE-D3(BJ)": 95.8, "CCSD(T)": 109.0, "ωB97M-V in C-PCM": 102.5}, {"member": "OH⁻", "note": "Associative.", "ωB97M-V": 51.4, "PBE0-D3(BJ)": 54.6, "r²SCAN-D4": 51.4, "LC-ωPBE-D3(BJ)": 52.3, "CCSD(T)": 54.6, "ωB97M-V in C-PCM": 53.1}, {"member": "H₃O⁺ (hydrolysis)", "note": "Associative.", "ωB97M-V": 23.8, "PBE0-D3(BJ)": 25.0, "r²SCAN-D4": 21.5, "LC-ωPBE-D3(BJ)": 26.3, "CCSD(T)": 26.6, "ωB97M-V in C-PCM": 19.7}, {"member": "HF", "note": "Associative.", "ωB97M-V": 61.7, "PBE0-D3(BJ)": 63.7, "r²SCAN-D4": 55.7, "LC-ωPBE-D3(BJ)": 63.3, "CCSD(T)": 70.2, "ωB97M-V in C-PCM": 65.5}, {"member": "F⁻", "note": "Associative.", "ωB97M-V": 47.7, "PBE0-D3(BJ)": 52.1, "r²SCAN-D4": 46.4, "LC-ωPBE-D3(BJ)": 50.0, "CCSD(T)": 49.4, "ωB97M-V in C-PCM": 58.2}, {"member": "H₃PO₄", "note": "Associative.", "ωB97M-V": 34.2, "PBE0-D3(BJ)": 32.2, "r²SCAN-D4": 28.8, "LC-ωPBE-D3(BJ)": 34.8, "ωB97M-V in C-PCM": 38.2}], "agreement": {"margin": 4.0, "all methods": {"on_each_member's_sign": {"agree": 6, "disagree": 0}, "on_each_pair's_order": {"agree": 14, "disagree": 1}}, "PBE0-D3(BJ) against ωB97M-V": {"on_each_member's_sign": {"agree": 6, "disagree": 0}, "on_each_pair's_order": {"agree": 14, "disagree": 0, "too_close_to_tell": 1}, "mean_difference": 0.283, "mean_absolute_difference_as_percent_of_the_mean_size": 6.3, "mean_absolute_difference_in_changes_between_members_as_percent_of_their_mean_size": 16.0}, "r²SCAN-D4 against ωB97M-V": {"on_each_member's_sign": {"agree": 6, "disagree": 0}, "on_each_pair's_order": {"agree": 14, "disagree": 0, "too_close_to_tell": 1}, "mean_difference": -5.48, "mean_absolute_difference_as_percent_of_the_mean_size": 10.4, "mean_absolute_difference_in_changes_between_members_as_percent_of_their_mean_size": 23.2}, "LC-ωPBE-D3(BJ) against ωB97M-V": {"on_each_member's_sign": {"agree": 6, "disagree": 0}, "on_each_pair's_order": {"agree": 14, "disagree": 0, "too_close_to_tell": 1}, "mean_difference": 0.833, "mean_absolute_difference_as_percent_of_the_mean_size": 3.4, "mean_absolute_difference_in_changes_between_members_as_percent_of_their_mean_size": 7.1}, "ωB97M-V in C-PCM against ωB97M-V": {"on_each_member's_sign": {"agree": 6, "disagree": 0}, "on_each_pair's_order": {"agree": 14, "disagree": 0, "too_close_to_tell": 1}, "mean_difference": 3.28, "mean_absolute_difference_as_percent_of_the_mean_size": 8.8, "mean_absolute_difference_in_changes_between_members_as_percent_of_their_mean_size": 17.3}, "CCSD(T) against ωB97M-V": {"on_each_member's_sign": {"agree": 5, "disagree": 0}, "on_each_pair's_order": {"agree": 9, "disagree": 0, "too_close_to_tell": 1}, "mean_difference": 5.3, "mean_absolute_difference_as_percent_of_the_mean_size": 9.4, "mean_absolute_difference_in_changes_between_members_as_percent_of_their_mean_size": 14.0}}}, {"quantity": "the path's highest free energy above the separate reactants at 25 °C, in kJ/mol", "methods_and_checks": ["Each cluster is a free molecule, whose name gives the bond that breaks after a dash, or as atoms 1 and 2 of its SMILES, and one step's rate isn't a film's etch rate. The functionals' values are def2-TZVPD single points by PySCF 2.15.1, in SMD water unless another continuum is named, on B3LYP-D4's structures, which a learned potential proposed, and with B3LYP-D4's vibrations. Any CCSD(T) is Psi4 1.11's DLPNO, with MP2's correction to the basis limit and ωB97M-V's solvation. The separate reactants are the cluster alone, and the etchant with its waters, each at 1 mol/L but for water, which is pure. Every method's barrier is along the path whose top is the lowest found by ωB97M-V, though it may start from a minimum beside that path, and every method's highest free energy is on that same path, which needn't be the lowest by the other methods. These calculations missed their check against measurements. ωB97M-V's barriers are 13 kJ/mol (17%) off on average for molecules in water, and order 49 of 53 clearly different pairs rightly, but its differences are about as far off as the measured ones are large. Against films' etch rates it's 27 kJ/mol (30%) off for Si, Ge and their compounds, and 44 (54%) too low for metals' oxides. It orders only 24 of 35 clear pairs of films rightly, and wrongly makes nitride faster than silica in dilute HF, and Ge slower than Si in H₂O₂.", {"for": ["OH⁻", "H₃O⁺ (hydrolysis)", "F⁻"], "about": "The continuum alone hydrates a small ion too weakly, so with few waters the separate reactants lie too high, by tens of kJ/mol where there are none, and the levels above them are too low. The barrier can still be much higher, with so little water to carry a proton or hydrate the group that leaves."}, {"for": ["OH⁻", "H₃O⁺ (hydrolysis)"], "about": "Water's own path also runs in such a bath, so a barrier above water's doesn't mean that this etchant slows the step."}], "members": [{"member": "water", "ωB97M-V": 98.7, "PBE0-D3(BJ)": 91.6, "r²SCAN-D4": 80.8, "LC-ωPBE-D3(BJ)": 95.8, "CCSD(T)": 109.0, "ωB97M-V in C-PCM": 102.5}, {"member": "OH⁻", "ωB97M-V": 26.8, "PBE0-D3(BJ)": 27.5, "r²SCAN-D4": 20.8, "LC-ωPBE-D3(BJ)": 31.8, "CCSD(T)": 28.7, "ωB97M-V in C-PCM": 16.7}, {"member": "H₃O⁺ (hydrolysis)", "ωB97M-V": 23.8, "PBE0-D3(BJ)": 25.0, "r²SCAN-D4": 21.5, "LC-ωPBE-D3(BJ)": 26.3, "CCSD(T)": 26.6, "ωB97M-V in C-PCM": 15.4}, {"member": "HF", "ωB97M-V": 61.7, "PBE0-D3(BJ)": 63.7, "r²SCAN-D4": 55.7, "LC-ωPBE-D3(BJ)": 63.3, "CCSD(T)": 70.2, "ωB97M-V in C-PCM": 65.5}, {"member": "F⁻", "ωB97M-V": 33.9, "PBE0-D3(BJ)": 34.4, "r²SCAN-D4": 23.5, "LC-ωPBE-D3(BJ)": 40.1, "CCSD(T)": 33.7, "ωB97M-V in C-PCM": 41.2}, {"member": "H₃PO₄", "ωB97M-V": 34.2, "PBE0-D3(BJ)": 32.2, "r²SCAN-D4": 28.8, "LC-ωPBE-D3(BJ)": 34.8, "ωB97M-V in C-PCM": 38.2}], "agreement": {"margin": 4.0, "all methods": {"on_each_member's_sign": {"agree": 6, "disagree": 0}, "on_each_pair's_order": {"agree": 10, "disagree": 1, "too_close_to_tell": 4}}, "PBE0-D3(BJ) against ωB97M-V": {"on_each_member's_sign": {"agree": 6, "disagree": 0}, "on_each_pair's_order": {"agree": 13, "disagree": 0, "too_close_to_tell": 2}, "mean_difference": -0.783, "mean_absolute_difference_as_percent_of_the_mean_size": 4.8, "mean_absolute_difference_in_changes_between_members_as_percent_of_their_mean_size": 11.5}, "r²SCAN-D4 against ωB97M-V": {"on_each_member's_sign": {"agree": 6, "disagree": 0}, "on_each_pair's_order": {"agree": 11, "disagree": 0, "too_close_to_tell": 4}, "mean_difference": -8.0, "mean_absolute_difference_as_percent_of_the_mean_size": 17.2, "mean_absolute_difference_in_changes_between_members_as_percent_of_their_mean_size": 19.4}, "LC-ωPBE-D3(BJ) against ωB97M-V": {"on_each_member's_sign": {"agree": 6, "disagree": 0}, "on_each_pair's_order": {"agree": 12, "disagree": 0, "too_close_to_tell": 3}, "mean_difference": 2.17, "mean_absolute_difference_as_percent_of_the_mean_size": 6.7, "mean_absolute_difference_in_changes_between_members_as_percent_of_their_mean_size": 12.4}, "ωB97M-V in C-PCM against ωB97M-V": {"on_each_member's_sign": {"agree": 6, "disagree": 0}, "on_each_pair's_order": {"agree": 13, "disagree": 0, "too_close_to_tell": 2}, "mean_difference": 0.0667, "mean_absolute_difference_as_percent_of_the_mean_size": 13.4, "mean_absolute_difference_in_changes_between_members_as_percent_of_their_mean_size": 25.9}, "CCSD(T) against ωB97M-V": {"on_each_member's_sign": {"agree": 5, "disagree": 0}, "on_each_pair's_order": {"agree": 9, "disagree": 0, "too_close_to_tell": 1}, "mean_difference": 4.66, "mean_absolute_difference_as_percent_of_the_mean_size": 9.7, "mean_absolute_difference_in_changes_between_members_as_percent_of_their_mean_size": 14.9}}}, {"quantity": "the free energy of the whole reaction with the neutral reagent, between separate molecules with no explicit water at 25 °C, in kJ/mol", "methods_and_checks": ["Each cluster is a free molecule, whose name gives the bond that breaks after a dash, or as atoms 1 and 2 of its SMILES, and one step's rate isn't a film's etch rate. The functionals' values are def2-TZVPD single points by PySCF 2.15.1, in SMD water unless another continuum is named, on B3LYP-D4's structures, which a learned potential proposed, and with B3LYP-D4's vibrations. Any CCSD(T) is Psi4 1.11's DLPNO, with MP2's correction to the basis limit and ωB97M-V's solvation. The separate reactants are the cluster alone, and the etchant with its waters, each at 1 mol/L but for water, which is pure.", "Against eight measured equilibria, ωB97M-V's net reactions are 28 kJ/mol (109%) too favourable for the four in which HF replaces a borate's OH, and 6 (47%) off on average for the rest.", {"for": ["HF"], "about": "Against the NBS tables (Wagman et al., J. Phys. Chem. Ref. Data 11, Suppl. 2, 1982), ωB97M-V in SMD hydrates a lone HF 14 kJ/mol (43%) too weakly, and a water 4 kJ/mol (16%) too strongly, which by itself makes the side with HF too high."}], "members": [{"member": "water", "ωB97M-V": -37.4, "PBE0-D3(BJ)": -35.2, "r²SCAN-D4": -40.4, "LC-ωPBE-D3(BJ)": -33.6, "CCSD(T)": -36.3, "ωB97M-V in C-PCM": -41.5}, {"member": "HF", "ωB97M-V": -71.6, "PBE0-D3(BJ)": -68.0, "r²SCAN-D4": -76.7, "LC-ωPBE-D3(BJ)": -66.6, "CCSD(T)": -71.5, "ωB97M-V in C-PCM": -73.3}, {"member": "H₃PO₄", "ωB97M-V": -30.0, "PBE0-D3(BJ)": -28.2, "r²SCAN-D4": -32.0, "LC-ωPBE-D3(BJ)": -28.0, "CCSD(T)": -30.6, "ωB97M-V in C-PCM": -35.9}], "agreement": {"margin": 4.0, "all methods": {"on_each_member's_sign": {"agree": 3, "disagree": 0}, "on_each_pair's_order": {"agree": 3, "disagree": 0}}, "PBE0-D3(BJ) against ωB97M-V": {"on_each_member's_sign": {"agree": 3, "disagree": 0}, "on_each_pair's_order": {"agree": 3, "disagree": 0}, "mean_difference": 2.53, "mean_absolute_difference_as_percent_of_the_mean_size": 5.5, "mean_absolute_difference_in_changes_between_members_as_percent_of_their_mean_size": 4.3}, "r²SCAN-D4 against ωB97M-V": {"on_each_member's_sign": {"agree": 3, "disagree": 0}, "on_each_pair's_order": {"agree": 3, "disagree": 0}, "mean_difference": -3.37, "mean_absolute_difference_as_percent_of_the_mean_size": 7.3, "mean_absolute_difference_in_changes_between_members_as_percent_of_their_mean_size": 7.5}, "LC-ωPBE-D3(BJ) against ωB97M-V": {"on_each_member's_sign": {"agree": 3, "disagree": 0}, "on_each_pair's_order": {"agree": 3, "disagree": 0}, "mean_difference": 3.6, "mean_absolute_difference_as_percent_of_the_mean_size": 7.8, "mean_absolute_difference_in_changes_between_members_as_percent_of_their_mean_size": 7.2}, "CCSD(T) against ωB97M-V": {"on_each_member's_sign": {"agree": 3, "disagree": 0}, "on_each_pair's_order": {"agree": 3, "disagree": 0}, "mean_difference": 0.2, "mean_absolute_difference_as_percent_of_the_mean_size": 1.3, "mean_absolute_difference_in_changes_between_members_as_percent_of_their_mean_size": 4.1}, "ωB97M-V in C-PCM against ωB97M-V": {"on_each_member's_sign": {"agree": 3, "disagree": 0}, "on_each_pair's_order": {"agree": 3, "disagree": 0}, "mean_difference": -3.9, "mean_absolute_difference_as_percent_of_the_mean_size": 8.4, "mean_absolute_difference_in_changes_between_members_as_percent_of_their_mean_size": 10.1}}}]}